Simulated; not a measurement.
{"formula": "Rb2InTiI6", "space_group": "P-1", "property": "orbital make-up of the electronic states", "method": {"name": "r²SCAN+U+rVV10 (U = 1.4 eV on Ti), with Löwdin's projections of the states", "program": "our DFT code", "known_error": "In our tests on eleven compounds of Cr to Ni, VASP's U, which acts on other orbitals than our DFT code's, gave the d states 1 to 9 points more of the valence edge, in one made the lowest empty state another band's, and moved the d states' centre up by up to 0.4 eV and the anion's p down by up to 0.6 in the five where those were compared, while another choice of orbitals often changes a share by 10 to 60% of itself."}, "notes": ["Our DFT code projects the states on free atoms' orbitals, made orthogonal by Löwdin's method, and our own script averages over energy, so counts and shares are approximate.", "A shell's centre is the mean energy of the middle 80% of its filled states, over all its element's atoms, and its marks are the means around their 10% and 90% points. Its count includes its share of the bonds, so a formally empty shell has one too.", "Energies are from the valence-band top, and states are counted down to −17 eV. A shell may have gaps between its marks, so its centre is a mean and needn't be a level. Weight in a distant band can pull a mark far out, and the centre too.", "The U lowers the filled states of the shell that it acts on and raises the empty ones, so these figures depend on its size.", "The shares of the highest filled and the lowest empty state are means over any states that are degenerate with them. Those within 0.3 eV can differ, since a flatter band nearby can outweigh that state.", "The rest of the states lies in shells that aren't named, such as most elements' outer s, or in no orbital, as between the atoms. Most metals' empty p shells aren't projected on, so their neighbours' counts and shares take in part of that weight.", "These states are calculated without spin–orbit coupling, which would split I 5p, In 5p and Rb 4p.", "The remaining notes are on the crystal's structure and ground state.", "In our tests on five chlorides and bromides, the gap in r²SCAN with a U was up to 1.5 eV too narrow.", "r²SCAN+U+rVV10 can choose the wrong magnetic order, or give one to a crystal that really has none.", "A U can give moments to a compound with one d electron that really has none, as it does the metal SrVO₃, and VO₂, whose ions really pair.", "With a U, an order of the d orbitals can distort a crystal far more than it really does."], "caution": "The crystal's structure or ground state is in some doubt; see the notes after the results.", "structure": {"cell": {"a": 7.994, "b": 8.255, "c": 8.532, "alpha": 62.31, "beta": 62.85, "gamma": 63.31}, "sites": [["Rb", "2i", 0.2562, 0.2265, 0.2668], ["In", "1a", 0, 0, 0], ["Ti", "1h", 0.5, 0.5, 0.5], ["I", "2i", 0.1798, 0.3531, 0.6746], ["I", "2i", 0.2727, 0.7856, 0.6807], ["I", "2i", 0.3584, 0.7556, 0.1902]], "relaxed_in": "r²SCAN+U+rVV10 (U = 1.4 eV on Ti)", "starting_structure": "a calculated one from the Alexandria database"}, "values": {"filled_shells": {"Rb 4p": {"electrons_per_atom": 6.0, "centre_eV": -10.92, "lower_mark_eV": -11.0, "upper_mark_eV": -10.9}, "In 5s": {"electrons_per_atom": 1.9, "centre_eV": -2.87, "lower_mark_eV": -5.1, "upper_mark_eV": -0.2}, "In 5p": {"electrons_per_atom": 1.1, "centre_eV": null, "lower_mark_eV": null, "upper_mark_eV": -1.7}, "Ti 3d": {"electrons_per_atom": 2.5, "centre_eV": -2.0, "lower_mark_eV": -4.4, "upper_mark_eV": -0.5}, "I 5p": {"electrons_per_atom": 5.5, "centre_eV": -2.17, "lower_mark_eV": -3.6, "upper_mark_eV": -1.1}}, "shares_within_0.3_eV_of_the_valence_band_top_percent": {"I 5p": 55, "In 5s": 35, "Ti 3d": 6, "the rest": 4}, "shares_within_0.3_eV_of_the_conduction_band_bottom_percent": {"Ti 3d": 84, "I 5p": 11, "In 5p": 2, "In 5s": 1, "the rest": 3}, "shares_of_the_highest_filled_state_percent": {"I 5p": 58, "In 5s": 38, "the rest": 3}, "shares_of_the_lowest_empty_state_percent": {"Ti 3d": 84, "I 5p": 10, "In 5p": 4, "the rest": 2}}, "ground_state": {"method": "r²SCAN+U+rVV10", "program": "our DFT code", "energy_above_hull_meV_per_atom": 43, "magnetic_order": "antiferromagnetic"}, "notes_on_the_results": {"notes": ["Part of In 5p lies far down, among the s bands, which pull its lower mark down to −12.4 eV, and can pull its centre too, which comes out at −4.69 eV, so neither is given as a value.", "The highest energy at which Rb 4p holds most of the states is −10.83 eV, and the next band begins 5.45 eV above that.", "The remaining notes are on the crystal's structure and ground state.", "The crystal's relaxation began in space group R-3 with 10 atoms in the primitive cell, and didn't keep that symmetry.", "The electrons with a U may settle in several states, and this is the lowest that a search found in this cell."]}, "run_times": {"this_property": ["Our DFT code, r²SCAN+U+rVV10 single point with density of states (20 atoms, 48 k-points, 256-point k-mesh for the density of states, spin-polarised): 9.8 min on 16 vCPUs (Intel Xeon)."]}}